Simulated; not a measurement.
{"formula": "Sr2Ni4Ga3", "space_group": "Cmce", "property": "electric field gradients and quadrupole couplings", "method": {"name": "r²SCAN", "program": "our DFT code", "known_error": "In our tests on 74 crystals, 83 quadrupole couplings of various elements lay typically 10% from the measured ones, and within 25% four times in five, though small ones can be far off."}, "notes": ["The gradients are for atoms at rest. Vzz is the tensor's principal value of largest size. A coupling is the size of eQVzz/h, for the isotope's tabulated quadrupole moment Q (Stone, IAEA, INDC(NDS)-0833, 2021). A site's number counts its element's sites in the structure's order."], "caution": "Some of these results are doubtful; see the notes after them.", "values": {"sites": {"Sr": {"Vzz_1e21_V_per_m2": 2.45, "asymmetry": 0.14, "isotope": "87Sr", "quadrupole_coupling_size_MHz": 18.1, "highest_NQR_line_MHz": 3.01}, "Ni1": {"Vzz_1e21_V_per_m2": 3.12, "asymmetry": 0.27, "isotope": "61Ni", "quadrupole_coupling_size_MHz": 12.2, "highest_NQR_line_MHz": 6.19}, "Ni2": {"Vzz_1e21_V_per_m2": -1.42, "asymmetry": 0.55, "isotope": "61Ni", "quadrupole_coupling_size_MHz": 5.56, "highest_NQR_line_MHz": 2.92}, "Ga1": {"Vzz_1e21_V_per_m2": 5.53, "asymmetry": 0.64, "Vzz_axis": "at 89° to its shortest bond (to Ni)", "isotope": "69Ga", "quadrupole_coupling_size_MHz": 22.9, "highest_NQR_line_MHz": 12.2}, "Ga2": {"Vzz_1e21_V_per_m2": 5.17, "asymmetry": 0.1, "Vzz_axis": "at 74° to its shortest bond (to Ni)", "isotope": "69Ga", "quadrupole_coupling_size_MHz": 21.4, "highest_NQR_line_MHz": 10.7}}}, "structure": {"cell": {"a": 5.566, "b": 15.372, "c": 7.104}, "sites": [["Sr", "8f", 0, 0.1044, 0.4118], ["Ni", "8e", 0.25, 0.4263, 0.25], ["Ni", "8f", 0, 0.1763, -0.0016], ["Ga", "4a", 0, 0, 0], ["Ga", "8e", 0.25, 0.2681, 0.25]], "relaxed_in": "r²SCAN", "starting_structure": "a guess, made by putting other elements into a known structure and scaling its cell"}, "ground_state": {"method": "r²SCAN", "program": "our DFT code", "energy_above_hull_meV_per_atom": 156, "magnetic_order": "none"}, "notes_on_the_results": {"notes": ["By Löwdin's projections, Ga1's p orbital along the axis of Vzz holds 0.78 electrons, and the two across it 0.89 each on average; Ga2's p orbital along the axis of Vzz holds 0.71 electrons, and the two across it 0.81 each on average. These counts move charge from anions to cations, so they compare only between sites with like neighbours, and to about 0.03 electron. In our tests an imbalance of under 0.2 electron followed the gradient poorly.", "The gradient at Ni1 and Ni2 is less sure than the known error says. In our repeats of gradients over 0.3 × 10²¹ V/m² that passed our other checks, our DFT code's and VASP's sizes differed by over a quarter at 17 of 48 sites of Ni and 12 of 44 of Ir, against 4% of all others.", "At Sr, Ni1 and Ni2, a coarser mesh of k-points may change the gradient by up to a quarter, or by 0.04 × 10²¹ V/m² where it is small."]}, "run_times": {"this_property": ["Our DFT code, r²SCAN single point with electric field gradients, 2 runs (18 atoms): 31 s (320 k-points) and 32 s (648 k-points) on 16 vCPUs (Intel Xeon).", "Our DFT code, r²SCAN single point (18 atoms, 320 k-points): 17 s on 16 vCPUs (AMD EPYC).", "Together these used 21 vCPU-minutes."]}}